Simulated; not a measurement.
{"material": "AlN with Sc on 16.7% of the cation sites, with the dopants filling whole columns along c, stress-free", "series": ["AlN with 8 Sc on cation sites, in a cell of 48 formula units, stress-free: the dopants' arrangement changes", "AlN with 8 X on cation sites, in a cell of 48 formula units, with the dopants filling whole columns along c, stress-free: the element X changes", "AlN with n Sc on cation sites, in a cell of 48 formula units, with the dopants filling whole columns along c, stress-free: the number n changes"], "method": "Plane-wave PAW DFT in our DFT code, with static nuclei, in a neutral periodic cell of 48 formula units, Al40Sc8N48. Structures were searched with the learned potential PET-MAD, which also proposed the steps, and relaxed on r²SCAN+rVV10's forces at the k-point (¼, ¼, ¼). Values in r²SCAN, PBEsol and LDA are each relaxed again in that functional, on its own lattice, and HSE06's are single points on the r²SCAN+rVV10 structures. Energies, gaps and charges are taken on four k-points that include Γ, after a search for lower electronic states, which also tries spin in the main method, and in the others if the gap is narrow. A gap is between the last filled and the first empty level there, a defect's included. The smooth cutoff is centred at 570 eV, or 510 eV in HSE06. The cell's size and c/a are free, and it keeps its hexagonal or cubic shape. Coordinations are Hoppe's effective ones, with their weighted bond lengths. The layered structure is the wurtzite's own cell, relaxed with each column's mean buckling held at zero, so it needn't be a minimum. Rock salt and zinc blende have a quasi-random arrangement of their own. Two cells' levels are lined up by the mean electrostatic potential at their N atoms. There is no vibrational, surface or interface energy.", "known_errors": ["The checks against measurements give mean differences, for r²SCAN+rVV10 unless another method is named. Our marks were set beforehand. A value's is in brackets, and changes between compositions or stresses have to be within 50% of their size, with 80% going the right way.", "The lattice constant a, against AlScN and GaScN films: 0.8% off on 13 values (mark 1%); the changes are 31% off; 9 of 9 go the right way. This met our marks.", "The ratio c/a, against AlScN, AlBN, GaScN and ZnMgO films: 0.9% off on 20 values (mark 1.5%); the changes are 33% off; 12 of 12 go the right way. This met our marks.", "The HSE06 gap, against AlScN, AlBN, AlYN and ZnMgO films: 12% off on 13 values (mark 10%); the changes are 39% off; 7 of 8 go the right way. This missed our marks.", "The dopant's share past which rock salt is lower than wurtzite, against where it first appears in films: 33% off on 4 values (mark 25%). This missed our marks. It's 49% against 35 to 40% in AlScN, 37% against 58% in ZnMgO, and 19% against 30% in AlCrN.", "Other dopants weren't checked, nor the effects of vacancies or strain.", "VASP's r²SCAN+rVV10 differs by 1% on 7 energies (of 339 meV per formula unit on average).", "In undoped crystals, on 33 energies (of 350 meV per formula unit on average), the differences from the RPA are 3% for r²SCAN+rVV10, 5% for r²SCAN, 9% for PBEsol, 6% for LDA and 4% for HSE06.", "A doped cell's stress-free phases are searched twice, the second time harder. So a lower form may remain.", "Another quasi-random arrangement of the dopants changed 36 energies between phases by 5% on average, and 27 meV per formula unit at most."], "energy_over_the_wurtzite_phase_meV_per_formula_unit": {"layered hexagonal (held flat)": {"r²SCAN+rVV10": 165.7, "r²SCAN": 176.0, "PBEsol": 126.2, "LDA": 120.6, "HSE06": 161.9, "methods_agree_on_the_sign": "yes"}, "rock salt": {"r²SCAN+rVV10": 225.9, "r²SCAN": 269.5, "PBEsol": 134.8, "LDA": 116.3, "HSE06": 223.4, "methods_agree_on_the_sign": "yes"}, "zinc blende": {"r²SCAN+rVV10": 95.6, "r²SCAN": 95.2, "PBEsol": 87.1, "LDA": 89.4, "HSE06": 99.4, "methods_agree_on_the_sign": "yes"}}, "lowest_of_these": {"r²SCAN+rVV10": "wurtzite", "r²SCAN": "wurtzite", "PBEsol": "wurtzite", "LDA": "wurtzite", "HSE06": "wurtzite"}, "changes": {"from": "AlN with Sc on 16.7% of the cation sites, stress-free", "the wurtzite phase's own energy, in meV per formula unit": {"r²SCAN+rVV10": -19.4, "r²SCAN": -19.4, "PBEsol": -16.4, "LDA": -16.8, "HSE06": -19.1, "methods_agree_on_the_sign": "yes"}, "the layered hexagonal (held flat) phase's energy over the wurtzite phase's, in meV per formula unit": {"r²SCAN+rVV10": 23.0, "r²SCAN": 22.7, "PBEsol": 20.9, "LDA": 22.6, "HSE06": 21.3, "methods_agree_on_the_sign": "yes"}, "the rock salt phase's energy over the wurtzite phase's, in meV per formula unit": {"r²SCAN+rVV10": 19.5, "r²SCAN": 19.4, "PBEsol": 16.4, "LDA": 16.7, "HSE06": 19.1, "methods_agree_on_the_sign": "yes"}, "the zinc blende phase's energy over the wurtzite phase's, in meV per formula unit": {"r²SCAN+rVV10": 19.5, "r²SCAN": 19.4, "PBEsol": 16.4, "LDA": 16.8, "HSE06": 19.1, "methods_agree_on_the_sign": "yes"}, "the wurtzite phase's gap, in eV": {"r²SCAN+rVV10": -0.28, "r²SCAN": -0.29, "PBEsol": -0.24, "LDA": -0.24, "HSE06": -0.27, "methods_agree_on_the_sign": "yes"}, "the wurtzite phase's last filled and first empty levels, in eV": {"HSE06": [0.01, -0.27]}}, "phases": {"wurtzite": {"search": "PET-MAD relaxed 51 starts, of which 51 kept this phase, and r²SCAN+rVV10 refined 2.", "r²SCAN+rVV10": {"a_A": 3.181, "c_A": 4.99, "c_over_a": 1.569, "mean_u": 0.3878, "least_and_most_buckling_of_a_column_A": [0.34, 0.62], "volume_per_cation_site_A3": 21.86, "by_element": {"Al": {"coordination": 4.0, "bond_A": 1.895, "bader_charge_e": 2.5}, "Sc": {"coordination": 4.0, "bond_A": 2.079, "bader_charge_e": 1.9}, "N": {"coordination": 3.9, "bond_A": 1.913, "bader_charge_e": -2.4}}}, "r²SCAN": {"a_A": 3.184, "c_A": 5.0}, "PBEsol": {"a_A": 3.188, "c_A": 4.991}, "LDA": {"a_A": 3.163, "c_A": 4.948}, "gap_eV": {"r²SCAN+rVV10": 3.98, "r²SCAN": 3.99, "PBEsol": 3.5, "LDA": 3.49, "HSE06": 4.89}}, "layered hexagonal (held flat)": {"r²SCAN+rVV10": {"a_A": 3.35, "c_A": 4.243, "c_over_a": 1.267, "mean_u": 0.5, "least_and_most_buckling_of_a_column_A": [0.0, 0.0], "volume_per_cation_site_A3": 20.62, "by_element": {"Al": {"coordination": 4.5, "bond_A": 1.956, "bader_charge_e": 2.52}, "Sc": {"coordination": 5.0, "bond_A": 2.095, "bader_charge_e": 1.89}, "N": {"coordination": 4.5, "bond_A": 1.975, "bader_charge_e": -2.41}}}, "r²SCAN": {"a_A": 3.354, "c_A": 4.25}, "PBEsol": {"a_A": 3.359, "c_A": 4.239}, "LDA": {"a_A": 3.333, "c_A": 4.2}, "gap_eV": {"r²SCAN+rVV10": 2.17, "r²SCAN": 2.18, "PBEsol": 1.79, "LDA": 1.73, "HSE06": 3.05}, "last_filled_and_first_empty_levels'_shifts_from_the_wurtzite_phase_eV": {"HSE06": [1.39, -0.45]}}, "rock salt": {"search": "PET-MAD relaxed 51 starts, of which 51 kept this phase, and r²SCAN+rVV10 refined 2.", "r²SCAN+rVV10": {"a_A": 4.127, "volume_per_cation_site_A3": 17.57, "by_element": {"Al": {"coordination": 5.9, "bond_A": 2.043, "bader_charge_e": 2.54}, "Sc": {"coordination": 5.9, "bond_A": 2.139, "bader_charge_e": 1.89}, "N": {"coordination": 5.9, "bond_A": 2.056, "bader_charge_e": -2.43}}}, "r²SCAN": {"a_A": 4.132}, "PBEsol": {"a_A": 4.131}, "LDA": {"a_A": 4.097}, "gap_eV": {"r²SCAN+rVV10": 2.6, "r²SCAN": 2.62, "PBEsol": 2.1, "LDA": 2.05, "HSE06": 3.45}, "last_filled_and_first_empty_levels'_shifts_from_the_wurtzite_phase_eV": {"HSE06": [1.06, -0.38]}}, "zinc blende": {"search": "PET-MAD relaxed 51 starts, of which 51 kept this phase, and r²SCAN+rVV10 refined 2.", "r²SCAN+rVV10": {"a_A": 4.448, "volume_per_cation_site_A3": 22.0, "by_element": {"Al": {"coordination": 4.0, "bond_A": 1.901, "bader_charge_e": 2.49}, "Sc": {"coordination": 4.0, "bond_A": 2.06, "bader_charge_e": 1.87}, "N": {"coordination": 3.9, "bond_A": 1.918, "bader_charge_e": -2.38}}}, "r²SCAN": {"a_A": 4.454}, "PBEsol": {"a_A": 4.455}, "LDA": {"a_A": 4.419}, "gap_eV": {"r²SCAN+rVV10": 3.6, "r²SCAN": 3.63, "PBEsol": 3.05, "LDA": 3.06, "HSE06": 4.35}, "last_filled_and_first_empty_levels'_shifts_from_the_wurtzite_phase_eV": {"HSE06": [-0.24, -0.77]}}}, "r²SCAN+rVV10_structure_of_the_wurtzite_phase": {"cell_A": [[9.543, 0.0, 0.0], [0.0, 11.019, 0.0], [0.0, 0.0, 9.98]], "fractional_positions": {"Al": "0.9950 0.0011 0.0011; 0.1618 0.2512 0.0004; 0.0012 0.1666 0.2508; 0.1590 0.4164 0.2516; 0.9950 0.0011 0.5011; 0.1618 0.2512 0.5004; 0.0012 0.1666 0.7508; 0.1590 0.4164 0.7516; 0.9944 0.4989 0.0014; 0.1593 0.7525 0.0011; 0.0028 0.6660 0.2505; 0.1590 0.9159 0.2515; 0.9944 0.4990 0.5014; 0.1593 0.7525 0.5011; 0.0028 0.6660 0.7506; 0.1590 0.9159 0.7515; 0.5052 0.2439 0.0011; 0.3301 0.1669 0.2511; 0.5052 0.2439 0.5011; 0.3301 0.1668 0.7511; 0.5005 0.7545 0.0011; 0.3263 0.6772 0.2510; 0.5019 0.9193 0.2508; 0.5005 0.7545 0.5011; 0.3263 0.6772 0.7510; 0.5019 0.9193 0.7508; 0.6731 0.9983 0.0005; 0.8345 0.2481 0.0005; 0.6712 0.1598 0.2502; 0.8401 0.4113 0.2520; 0.6731 0.9983 0.5005; 0.8345 0.2481 0.5005; 0.6712 0.1598 0.7502; 0.8401 0.4113 0.7520; 0.6758 0.4968 0.0030; 0.8387 0.7525 0.0014; 0.8384 0.9193 0.2510; 0.6758 0.4968 0.5030; 0.8387 0.7525 0.5014; 0.8384 0.9193 0.7510", "Sc": "0.3314 0.9994 0.9940; 0.5028 0.4092 0.2453; 0.3314 0.9994 0.4940; 0.5028 0.4092 0.7453; 0.3282 0.5046 0.9940; 0.3282 0.5046 0.4940; 0.6693 0.6704 0.2447; 0.6693 0.6704 0.7447", "N": "0.9999 0.0039 0.1915; 0.1659 0.2512 0.1915; 0.9993 0.1651 0.4420; 0.1495 0.4116 0.4403; 0.9999 0.0039 0.6915; 0.1659 0.2512 0.6915; 0.9993 0.1651 0.9420; 0.1495 0.4116 0.9403; 0.9985 0.5003 0.1918; 0.1618 0.7527 0.1910; 0.9989 0.6634 0.4418; 0.1484 0.9125 0.4403; 0.9985 0.5003 0.6918; 0.1618 0.7527 0.6910; 0.9989 0.6634 0.9418; 0.1484 0.9125 0.9403; 0.3288 0.9992 0.2098; 0.5021 0.2292 0.1892; 0.3318 0.1814 0.4399; 0.5127 0.4107 0.4585; 0.3288 0.9992 0.7098; 0.5021 0.2292 0.6892; 0.3318 0.1814 0.9399; 0.5127 0.4107 0.9585; 0.3209 0.5086 0.2085; 0.4864 0.7587 0.1890; 0.3307 0.6862 0.4401; 0.5160 0.9142 0.4392; 0.3209 0.5086 0.7085; 0.4864 0.7587 0.6890; 0.3307 0.6862 0.9401; 0.5160 0.9142 0.9392; 0.6710 0.9962 0.1912; 0.8353 0.2467 0.1923; 0.6709 0.1630 0.4414; 0.8352 0.4128 0.4420; 0.6710 0.9962 0.6912; 0.8353 0.2467 0.6923; 0.6709 0.1630 0.9414; 0.8352 0.4128 0.9420; 0.6831 0.4926 0.1909; 0.8499 0.7586 0.1903; 0.6686 0.6661 0.4599; 0.8348 0.9164 0.4413; 0.6831 0.4926 0.6909; 0.8499 0.7586 0.6903; 0.6686 0.6661 0.9599; 0.8348 0.9164 0.9413"}}, "run_times": ["one phase's search with PET-MAD, and its r²SCAN+rVV10 relaxations in our DFT code, 4 runs (96 atoms): 97 to 188 s each on 8 vCPUs (AMD EPYC).", "one phase's search with PET-MAD, and its r²SCAN+rVV10 relaxations in our DFT code, 2 runs (96 atoms): 116 to 124 s each on 4 vCPUs (AMD EPYC).", "one route's r²SCAN+rVV10 relaxations and elastic bands in our DFT code, with starts and steps from PET-MAD (96 atoms): 1,925 s on 8 vCPUs (Intel Xeon).", "r²SCAN+rVV10 single points in our DFT code, with a search for lower electronic states and Bader charges (96 atoms): 682 s on 8 vCPUs (Intel Xeon).", "the phases, bands and saddle relaxed again in r²SCAN, in our DFT code, with steps from PET-MAD (96 atoms): 355 s on 8 vCPUs (AMD EPYC).", "r²SCAN single points in our DFT code, with a search for lower electronic states (96 atoms): 231 s on 8 vCPUs (AMD EPYC).", "the phases, bands and saddle relaxed again in PBEsol, in our DFT code, with steps from PET-MAD (96 atoms): 588 s on 8 vCPUs (Intel Xeon).", "PBEsol single points in our DFT code, with a search for lower electronic states (96 atoms): 72 s on 8 vCPUs (Intel Xeon).", "the phases, bands and saddle relaxed again in LDA, in our DFT code, with steps from PET-MAD (96 atoms): 276 s on 8 vCPUs (AMD EPYC).", "LDA single points in our DFT code, with a search for lower electronic states (96 atoms): 61 s on 8 vCPUs (AMD EPYC).", "HSE06 single points in our DFT code, with a search for lower electronic states (96 atoms): 549 s on 16 vCPUs (AMD EPYC)."]}